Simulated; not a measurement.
{"formula": "Ca2MgAgN", "space_group": "P4/mmm", "property": "plasma frequency and Fermi velocity", "method": {"name": "r²SCAN", "program": "The DFT code and BoltzTraP2 26.3.1", "known_error": "In our tests on 28 metals, its plasma frequencies missed the measured ones by 13% in the median and were mostly too high, most of all in the magnets Fe and FeSn, at 1.7 and 2.6 times the measured."}, "notes": ["BoltzTraP2 interpolated the bands from 200 irreducible k-points. The sums over the Fermi surface are at 300 K, without spin–orbit coupling. The plasma frequency is Drude's, unscreened. All electrons are taken to have one mean free path λ, which isn't calculated. Correlations that make electrons heavier are left out."], "structure": {"cell": {"a": 4.911, "c": 4.234}, "sites": [["Ca", "2e", 0, 0.5, 0.5], ["Mg", "1a", 0, 0, 0], ["Ag", "1c", 0.5, 0.5, 0], ["N", "1b", 0, 0, 0.5]], "relaxed_in": "r²SCAN", "starting_structure": "a calculated one from the Alexandria database"}, "values": {"plasma_frequency_eV": 3.87, "rms_fermi_velocity_1e5_m_per_s": 5.27, "resistivity_times_mean_free_path_1e-16_ohm_m2": 19.2, "lowest_plasma_frequency_eV": 3.21, "highest_plasma_frequency_eV": 4.16, "resistivity_times_mean_free_path_along_best_axis_1e-16_ohm_m2": 16.7, "resistivity_times_mean_free_path_along_worst_axis_1e-16_ohm_m2": 27.4}, "ground_state": {"method": "r²SCAN", "program": "dft", "energy_above_hull_meV_per_atom": 89, "magnetic_order": "none"}, "notes_on_the_results": {"notes": ["The plasma frequency is 4.16 eV in the ab plane and 3.21 along c, with a root mean square of 3.87. On their own k-mesh, these sums have 0.42 states per eV and atom at the Fermi level.", "The resistivity times λ is 16.7 × 10⁻¹⁶ Ω m² in the ab plane and 27.4 along c, with a harmonic mean of 19.2."]}, "run_times": {"this_property": ["r²SCAN single point with band energies, 3 runs (5 atoms, 432 k-points): from 9 s (bands at 80 k-points) to 14 s (bands at 320 k-points) on 4 vCPUs (AMD EPYC), summing to 36 s.", "BoltzTraP2, band interpolation and Boltzmann transport, 2 runs (5 atoms, 3 bands): 7 s (80 irreducible k-points) and 7 s (200 irreducible k-points) on 4 vCPUs (AMD EPYC).", "Together these used 3.3 vCPU-minutes."]}}